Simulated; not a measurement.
{"formula": "BaSr4Ca5", "space_group": "P4/mmm", "property": "orbital make-up of the electronic states", "method": {"name": "r²SCAN, with Löwdin's projections of the states", "program": "our DFT code", "known_error": "In our tests on 61 crystals, our DFT code and VASP agreed within 0.05 eV on a centre and 1 point on a share nine times in ten, but another choice of orbitals often changes a share by 10 to 60% of itself, and typically moves a centre by 0.1 eV, or by 0.3 for an early metal's d and 0.7 for a metal's p."}, "notes": ["Our DFT code projects the states on free atoms' orbitals, made orthogonal by Löwdin's method, and our own script averages over energy, so counts and shares are approximate."], "caution": "Some of these results are doubtful; see the notes after them.", "structure": {"cell": {"a": 4.161, "c": 29.238}, "sites": [["Ba", "1a", 0, 0, 0], ["Sr", "2g", 0, 0, 0.2048], ["Sr", "2g", 0, 0, 0.4014], ["Ca", "1d", 0.5, 0.5, 0.5], ["Ca", "2h", 0.5, 0.5, 0.1062], ["Ca", "2h", 0.5, 0.5, 0.303]], "relaxed_in": "r²SCAN", "starting_structure": "a calculated one from the Alexandria database"}, "values": {"filled_shells": null, "shares_at_the_fermi_level_percent": null}, "ground_state": {"method": "r²SCAN", "program": "our DFT code", "energy_above_hull_meV_per_atom": 32, "magnetic_order": "ferromagnetic", "kind_of_order_is_decided_in_this_method": false}, "notes_on_the_results": {"notes": ["A run for this analysis departs from the ground state's: a moment differs by 0.18 μB. So one of the two isn't converged, or they are in different states. For that reason its figures, which follow, don't count as the crystal's values. Filled states per atom, of the shells that this analysis covers, with their centre, and in brackets their mean energies around the 10% and the 90% mark: Ba 5p, 6.0 electrons at −14.56 eV (−14.79 to −14.39). Energies are from the Fermi level, and states are counted down to −17 eV. A shell may have gaps between its marks, and a little weight in a distant band can pull either one far out.", "A run for this analysis departs from the ground state's: a moment differs by 0.18 μB. So one of the two isn't converged, or they are in different states. For that reason its figures, which follow, don't count as the crystal's values. States at the Fermi level, per eV and per atom of each element: Ba 5d 1.416, Sr 4d 0.868 and Ca 3d 0.538. So the states there are 14% Ba 5d, 33% Sr 4d, 26% Ca 3d and 27% in other orbitals. The d shells of Ba, Sr and Ca are wide enough to take in part of their neighbours' states, so their shares can be too high. All the states, of both spins, per eV and atom: 1.040 at the Fermi level. Below it they average 1.040 over 0.3 eV and 0.835 over 1.5 eV, and above it 1.265 and 1.782. Within 1.5 eV of the Fermi level, and averaged over about 0.1 eV, that density is highest (2.15) at +0.65 eV. It is lowest (0.62) at the lower end of that range.", "The remaining notes are on the crystal's structure and ground state.", "The magnetic order is undecided, since the lowest states are too close to rank with confidence. DFT often gives a metal weak moments that the real one lacks, so this one's may not be real."]}, "run_times": {"this_property": ["Our DFT code, r²SCAN single point with density of states, 4 runs (10 atoms, 768-point k-mesh for the density of states, spin-polarised): from 74 s (243 k-points) to 1.8 min (507 k-points) on 16 vCPUs (AMD EPYC), summing to 6.0 min.", "Of these, the runs added for the analysis of the shells (methods run: r²SCAN) used 51 vCPU-minutes.", "Of these, the runs added for the analysis of the Fermi level (methods run: r²SCAN) used 45 vCPU-minutes.", "A calculation may also rest on runs that weren't added for it."]}}